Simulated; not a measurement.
{"formula": "VNiRuGe", "space_group": "I-4m2", "property": "plasma frequency and Fermi velocity", "method": {"name": "r²SCAN", "program": "The DFT code and BoltzTraP2 26.3.1", "known_error": "In our tests on 28 metals, its plasma frequencies missed the measured ones by 13% in the median and were mostly too high, most of all in the magnets Fe and FeSn, at 1.7 and 2.6 times the measured."}, "notes": ["BoltzTraP2 interpolated the bands from 905 irreducible k-points. The sums over the Fermi surface are at 300 K, without spin–orbit coupling. The plasma frequency is Drude's, unscreened. All electrons are taken to have one mean free path λ, which isn't calculated. Correlations that make electrons heavier are left out.", "These are the figures of the magnetic order that is given, and can change much with that order.", "The remaining notes are on the crystal's structure and ground state.", "r²SCAN can give a metal moments that are too large, or that the real one lacks, and can choose the wrong order."], "values": {"plasma_frequency_eV": 2.26, "rms_fermi_velocity_1e5_m_per_s": 3.06, "resistivity_times_mean_free_path_1e-16_ohm_m2": 32.3, "lowest_plasma_frequency_eV": 2.07, "highest_plasma_frequency_eV": 2.35, "resistivity_times_mean_free_path_along_best_axis_1e-16_ohm_m2": 29.2, "resistivity_times_mean_free_path_along_worst_axis_1e-16_ohm_m2": 41.2, "spin_polarisation_of_current_percent": 41}, "structure": {"cell": {"a": 3.803, "c": 7.029}, "sites": [["V", "2a", 0, 0, 0], ["Ni", "2c", 0, 0.5, 0.25], ["Ru", "2d", 0, 0.5, 0.75], ["Ge", "2b", 0, 0, 0.5]], "relaxed_in": "r²SCAN", "starting_structure": "a calculated one from the Alexandria database"}, "ground_state": {"method": "r²SCAN", "program": "dft", "energy_above_hull_meV_per_atom": 61, "magnetic_order": "ferromagnetic"}, "notes_on_the_results": {"notes": ["The plasma frequency is 2.35 eV in the ab plane and 2.07 along c, with a root mean square of 2.26.", "The resistivity times λ is 29.2 × 10⁻¹⁶ Ω m² in the ab plane and 41.2 along c, with a harmonic mean of 32.3.", "The mean plasma frequency is 1.90 eV for the majority spin and 1.23 eV for the minority spin, which add in squares. In these sums the two spins have 0.24 and 0.02 states per eV and atom, with root-mean-square velocities of 2.69 and 5.53 × 10⁵ m/s. With one relaxation time, the current's spin polarisation is 41%, in favour of the majority spin."]}, "run_times": {"this_property": ["r²SCAN single point with band energies, 5 runs (4 atoms, 4,800 k-points, spin-polarised): from 17 s (bands at 163 k-points) to 33 s (bands at 905 k-points) on 16 vCPUs (AMD EPYC), summing to 1.8 min.", "BoltzTraP2, band interpolation and Boltzmann transport, 3 runs (4 atoms, 8 bands): from 7 s (163 irreducible k-points) to 14 s (905 irreducible k-points) on 4 vCPUs (AMD EPYC), summing to 30 s.", "Together these used 31 vCPU-minutes."]}}